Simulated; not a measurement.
{"formula": "CsYCdSe3", "space_group": "Cmcm", "property": "electronic permittivity and Born charges", "method": {"name": "HSE06 perturbation theory, with the ions held, on the structure from r²SCAN+rVV10", "program": "dft", "known_error": "In our tests of HSE06 on 19 crystals without moments, the electronic permittivity was typically 2% from the measured one, and at worst 35% too low."}, "notes": ["Those differ slightly, which adds to the error of any difference between the runs, and can by itself fail a check.", "The indices and the reflectance, at normal incidence, hold well below the gap and above the vibrations, and the polarisability is by Clausius and Mossotti's relation. A single permittivity is a mean over directions, and the single index and the reflectance follow from the mean electronic permittivity. The principal indices are listed lowest first, and the birefringence is their spread.", "Tensors have x along a and y in the plane of a and b, and a Born tensor is that of the atom at its site's listed position, with a row for each direction of the field. An element's sites are numbered in the structure's order.", "The structure's stability wasn't tested in HSE06.", "The remaining notes are on the crystal's structure and ground state.", "The gap in r²SCAN+rVV10 is typically 20 to 30% too narrow, by our tests."], "caution": "Some of these results are doubtful; see the notes after them.", "structure": {"cell": {"a": 4.247, "b": 15.82, "c": 11.094}, "sites": [["Cs", "4c", 0, 0.2571, 0.25], ["Y", "4a", 0, 0, 0], ["Cd", "4c", 0, 0.5431, 0.25], ["Se", "4c", 0, 0.9407, 0.25], ["Se", "8f", 0, 0.379, 0.5444]], "relaxed_in": "r²SCAN+rVV10", "starting_structure": "a measured one from the Crystallography Open Database"}, "values": {"electronic_permittivity": 4.96, "refractive_index": 2.23, "principal_refractive_indices": [2.033, 2.301, 2.332], "birefringence": 0.3, "reflectance_below_the_gap": 0.144, "electronic_polarisability_Å3_per_formula_unit": 25.3, "electronic_permittivity_tensor": [[5.29, 0, 0], [0, 4.13, 0], [0, 0, 5.44]], "born_charges_e": [{"site": "Cs", "mean": 1.44, "tensor": [[1.12, 0, 0], [0, 1.88, 0], [0, 0, 1.32]]}, {"site": "Y", "mean": 3.42, "tensor": [[4.34, 0, 0], [0, 1.79, 0.26], [0, 0.34, 4.14]]}, {"site": "Cd", "mean": 1.59, "tensor": [[1.89, 0, 0], [0, 0.91, 0], [0, 0, 1.96]]}, {"site": "Se1", "mean": -2.21, "tensor": [[-2.24, 0, 0], [0, -1.27, 0], [0, 0, -3.12]]}, {"site": "Se2", "mean": -2.12, "tensor": [[-2.56, 0, 0], [0, -1.65, 0.06], [0, 0.18, -2.15]]}]}, "ground_state": {"method": "r²SCAN+rVV10", "program": "dft", "energy_above_hull_meV_per_atom": 0, "magnetic_order": "none"}, "notes_on_the_results": {"notes": ["The field's k-mesh was a little too coarse. So HSE06's response is corrected by two thirds of the change that r²SCAN shows from that mesh to a converged one, since HSE06's electronic permittivity changed by about that share in our tests. Uncorrected, the mean electronic permittivity is 4.91."]}, "run_times": {"this_property": ["HSE06 single point (12 atoms, 20 k-points): 14 s on 16 vCPUs (Intel Xeon).", "HSE06 DFPT permittivity and Born charges with their ground state (12 atoms, 20 k-points): 10 min on 32 vCPUs (Intel Xeon).", "r²SCAN DFPT permittivity and Born charges with their ground state (12 atoms, 20 k-points): 1.7 min on 16 vCPUs (Intel Xeon).", "r²SCAN DFPT permittivity and Born charges with their ground state (12 atoms, 40 k-points, further k-points of its own for the field's response): 32 s on 16 vCPUs (AMD EPYC).", "Together these used 6.2 vCPU-hours."]}}